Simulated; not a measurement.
{"title": "HCl turning SbH₂ into SbH₃, on bare GaSb(110) (after 2 HCl)", "sort": "an anion's removal by an acid", "process": "chemical etching, by neutral molecules or atoms in a vacuum, with no ions, light or solvent", "equation": "*Ga + *SbH₂ + HCl(g) → *Ga–Cl + SbH₃(g)", "notation": "A star marks an atom that is bound to the rest of the solid, a dot a dangling bond, and (g) one molecule or atom in the gas. A cation is written with every halogen that touches it, shared ones included, and without its other anions, so that isn't its valence.", "surface": "bare GaSb(110). The surface had already been through *Ga + *Sb + HCl(g) → *Ga–Cl + *Sb–H. Then came *Ga + *SbH + HCl(g) → *Ga–Cl + *SbH–H. Each earlier step gave the lowest such product that a search found, whatever its barrier.", "molecules": ["HCl, hydrogen chloride"], "series": [{"series": "A molecule parts over two of the surface's atoms (the etchant: HX; the proton's relay: none; the surface: bare GaSb(110); the earlier steps: 2 × HX on one Sb; the atoms to which its halves are drawn: Ga and SbH₂)", "what_changes": "the halogen X", "here": "Cl"}], "method": {"slab": "The slab was cut from the bulk crystal, with 5 atomic layers and a bare, relaxed back. The lowest 2 are held. For this record DFT relaxed all but the 24 held atoms of the slab's 64 (Ga₃₀Sb₃₀H₂Cl₂), in a periodic cell of 12.95 by 12.21 Å at 90° (1.58 nm²) that is 25 Å high. The cell's sides and the held atoms' places were set beforehand, with our DFT code, another plane-wave PAW code.", "dft": "Plane-wave PAW DFT in VASP 6.6.1, with a cutoff of 500 eV, a 2×2 mesh of k-points shifted from Γ by 0.5 and 0.5 of a step, Gaussian smearing of 0.01 eV and a dipole correction. Each gas is one molecule in a box, at the same cutoff. The PAW datasets are VASP's Cl_h, Ga_d, H_GW and Sb_GW, whose projectors are applied in real space on slabs. Structures were converged on r²SCAN+rVV10's own forces, to 0.045 eV/Å unless a doubt says otherwise, by our optimiser, in which a learned potential only chooses the next point. Each energy is then a single point from a fresh start, with its total moment held at a whole number. Where a closed shell on a slab had orbitals that polarise easily, or a narrow gap, a start with opposed moments was tried too, and a triplet if that won, if the gap was narrow or, in r²SCAN+rVV10, if one atom had filled and empty levels close together. A molecule with a small gap was tried at other total moments. Other methods began from r²SCAN+rVV10's moments, and on a slab kept an open shell's total. The lowest state is given, and that search can miss a lower one. The values in HSE06-D3(BJ), rev-vdW-DF2 and RPBE are such single points on r²SCAN+rVV10's structures, and not those methods' own minima or saddles. RPBE has no dispersion term, so can put a state that dispersion binds, as it does a large adsorbed molecule, far too high. Short launches in RPBE start each run, seed its spins, and print the charges of r²SCAN+rVV10's orbitals, which they then hold still. Their energies and forces, of which VASP can warn, aren't used. HSE06's exact exchange is on VASP's coarser grid (PRECFOCK = Fast), which by an estimate puts about 1% of such cases off by 0.02 to 0.05 eV, or over 10% of a small value.", "search": "Paths were searched with the potential PET-MAD (PET-MAD-S 1.6, learned from r²SCAN without spin), with D3(BJ) added. From 3 choices of reacting atoms it relaxed 112 poses with the bonds half made, tried to climb from 16 of them to saddles, and drove the bonds from 10 other starts, and found 21 paths, repeats included. The choices were of these sorts: over two bonded atoms; over two atoms that aren't bonded. 4 of the lowest paths were then tried in DFT. The record gives one that runs downhill from the gas if there is one, and otherwise the lowest, preferring those without side reactions. Each saddle has a negative curvature in DFT, and was followed down on both sides. A lower path, or another reaction altogether, may exist. Any barrier between the gas and the path's start wasn't searched for in DFT. Beside those counts, a second search from 40 new starts, with another learned potential, offered DFT one further path. The lowest product was also sought by a second search, from new starts.", "zero_point_terms": "They are harmonic, from the vibrations of 13 atoms at and around the reacting bonds, with all the others held. DFT's are from central differences of 0.03 Å, which soften the turning of an X–H, so that a free H₂'s or HF's reads up to about 200i cm⁻¹. "}, "known_errors": ["This sort of step hasn't been checked against measurements. Where 17 saddles from the same search were set against experiments, mostly for small molecules on silicon and metals, r²SCAN+rVV10's energy from the gas was off by 0.38 eV on average (70% of their mean size), and too low in 16. These checks, and any counts of repeated searches, are from calculations in our DFT code, another code. The quickest 26 of 28 steps that were searched afresh in both codes had the same sort of outcome, though in one a search found only a part of the path. Their r²SCAN+rVV10 barriers and other energies differed by a mean 0.018 eV (under 2%), and by at most 0.05 eV but for two reaction energies (0.13 and 0.28 eV), whose searches probably found different products. The other 2 weren't compared.", "In a random 44 steps with a whole barrier, a harder search from another seed moved that by a mean 0.04 eV (3%), and lowered no highest saddle by over 0.05 eV, but in two it found only a barrier 0.3 or 0.5 eV (5 or 48%) higher. Of eight with a partial or stray path, it lowered one by 1.05 eV (75% of those barriers' mean). Of 11 with no barrier, it gave a saddle in one. ", "Energies are electronic ones, extrapolated to no smearing, with no zero-point, thermal or entropy terms and no spin–orbit coupling. They hold for this slab and coverage, and the slab's size wasn't varied for this case.", "A surface that earlier steps prepared may not be in its lowest form. "], "doubts": ["Some of these results are doubtful; see the notes after them."], "reacting_bonds": {"mechanism_searched": "The molecule's Cl goes to Ga. Its H goes to SbH₂, which leaves as SbH₃.", "site_and_mechanism": "over two bonded atoms", "bonds_to_form": ["Ga49–Cl65", "Sb55–H66"], "bonds_to_break": ["Cl65–H66"], "bonds_free_to_break_or_stay": ["Sb55–Ga40", "Sb55–Ga49"]}, "outcome": "One saddle was found on the path. The step's largest rise is from the adsorbed complex to the products apart.", "values": [{"quantity": "barrier, for a later part of the step", "definition": "The energy of the saddle less that of the adsorbed complex. The path itself starts 0.66 eV above the latter, and no barrier between those two was calculated.", "eV": {"r²SCAN+rVV10": 0.67, "HSE06-D3(BJ)": 0.79, "rev-vdW-DF2": 0.61, "RPBE": 0.81}, "agreement": "The slab's 3 methods with dispersion span 0.18 eV, or 27% of r²SCAN+rVV10's value.", "zero_point_term_to_add_eV": {"r²SCAN+rVV10": -0.05}}, {"quantity": "saddle's energy from the gas, for a later part of the step", "definition": "The energy of the saddle less that of the reactants apart. It's negative where the saddle lies below the gas's level.", "eV": {"r²SCAN+rVV10": 0.24, "HSE06-D3(BJ)": 0.31, "rev-vdW-DF2": 0.22, "RPBE": 0.81}, "agreement": "The slab's 3 methods with dispersion agree on the sign, and span 0.09 eV, or 38% of r²SCAN+rVV10's value. RPBE, without dispersion, has the same sign as r²SCAN+rVV10.", "zero_point_term_to_add_eV": {"r²SCAN+rVV10": -0.03}}, {"quantity": "reverse barrier, for a part of the step", "definition": "The energy of the saddle less that of the path's end.", "eV": {"r²SCAN+rVV10": 0.16, "HSE06-D3(BJ)": 0.17, "rev-vdW-DF2": 0.14, "RPBE": 0.16}, "agreement": "The slab's 3 methods with dispersion span 0.03 eV, or 19% of r²SCAN+rVV10's value.", "zero_point_term_to_add_eV": {"r²SCAN+rVV10": -0.05}}, {"quantity": "largest rise", "definition": "Each method's own largest rise from one state to a later one, between the reactants and the products, among the states that it calculated. In r²SCAN+rVV10 it's from the adsorbed complex to the products apart. In r²SCAN+rVV10 its surface after the step lies 1.06 eV above the lowest product found, so a better way to the gas may need up to that much less.", "eV": {"r²SCAN+rVV10": 1.31, "HSE06-D3(BJ)": 1.76, "rev-vdW-DF2": 1.12, "RPBE": 0.81}, "agreement": "The slab's 3 methods with dispersion span 0.64 eV, or 49% of r²SCAN+rVV10's value.", "zero_point_term_to_add_eV": {"r²SCAN+rVV10": -0.03}}, {"quantity": "adsorption energy", "definition": "The energy of the adsorbed complex less that of the reactants apart. It's negative where the gas binds, before it reacts. Only places near the reacting sites were searched.", "eV": {"r²SCAN+rVV10": -0.43, "HSE06-D3(BJ)": -0.48, "rev-vdW-DF2": -0.39, "RPBE": 0.0}, "agreement": "The slab's 3 methods with dispersion agree on the sign, and span 0.09 eV, or 21% of r²SCAN+rVV10's value.", "zero_point_term_to_add_eV": {"r²SCAN+rVV10": 0.03}}, {"quantity": "reaction energy", "definition": "The energy of the products apart less that of the reactants apart. It's negative where the step releases energy. The surface after was relaxed from this path's end, and may not be in its lowest form.", "eV": {"r²SCAN+rVV10": 0.88, "HSE06-D3(BJ)": 1.27, "rev-vdW-DF2": 0.73, "RPBE": 0.36}, "agreement": "The slab's 3 methods with dispersion agree on the sign, and span 0.54 eV, or 61% of r²SCAN+rVV10's value. RPBE, without dispersion, has the same sign as r²SCAN+rVV10.", "zero_point_term_to_add_eV": {"r²SCAN+rVV10": -0.01}}, {"quantity": "reaction energy to the lowest product found", "definition": "The same equation's energy, to the lowest product of a separate search over sites and conformers, which a learned potential proposed and DFT relaxed. No path to that product was calculated. This case's series take this value. Its route or site: over two atoms that aren't bonded. In it Ga40 is bonded to Cl65, Sb46, Sb34 and Sb44; Ga49 is bonded to Cl61, Sb59 and Sb43; Ga51 is bonded to Cl63, Sb57, Sb45 and Cl65; Cl65 is bonded to Ga40 and Ga51.", "eV": {"r²SCAN+rVV10": -0.18, "HSE06-D3(BJ)": 0.16, "rev-vdW-DF2": -0.22, "RPBE": -0.5}, "agreement": "The slab's 3 methods with dispersion disagree on the sign, and span 0.38 eV, or 211% of r²SCAN+rVV10's value. RPBE, without dispersion, has the same sign as r²SCAN+rVV10."}, {"quantity": "reaction energy before anything leaves", "definition": "The energy of the path's end less that of the reactants apart.", "eV": {"r²SCAN+rVV10": 0.08, "HSE06-D3(BJ)": 0.14, "rev-vdW-DF2": 0.08, "RPBE": 0.65}, "agreement": "The slab's 3 methods with dispersion agree on the sign, and span 0.06 eV. RPBE, without dispersion, has the same sign as r²SCAN+rVV10.", "zero_point_term_to_add_eV": {"r²SCAN+rVV10": 0.03}}, {"quantity": "desorption energy of what leaves", "definition": "The energy of the products apart less that of the path's end. It includes the surface's relaxation afterwards, and no barrier to it was searched for. In r²SCAN+rVV10 its surface after the step lies 1.06 eV above the lowest product found, so a better way to the gas may need up to that much less.", "eV": {"r²SCAN+rVV10": 0.8, "HSE06-D3(BJ)": 1.14, "rev-vdW-DF2": 0.66, "RPBE": -0.29}, "agreement": "The slab's 3 methods with dispersion agree on the sign, and span 0.48 eV, or 60% of r²SCAN+rVV10's value. RPBE, without dispersion, has the opposite sign to r²SCAN+rVV10.", "zero_point_term_to_add_eV": {"r²SCAN+rVV10": -0.03}}], "states": {"about": "All of these are r²SCAN+rVV10's, unless a key names another method. An atom's number is its place in the cell, and a bonded neighbour is any atom within about 1.3 times the sum of the covalent radii, which at a saddle can be a mere contact. Energies count from the surface before the step, with any arriving gas far away. An imaginary wavenumber is from DFT's curvature along a direction that the optimiser's model gave, so its size is roughly a lower limit. Stiff vibrations are the harmonic ones above 1300 cm⁻¹, of the atoms around the reacting bonds alone. A slab's gap and edges are those of the whole thin slab at its k-points, surface states and underside included, so they aren't the material's own. Those points omit Γ, so they can overstate even the slab's gap, and serve only to compare states. Where a molecule has no bound empty level, its LUMO is a state of its box. The dipole is the whole cell's, and is positive where its positive end is on top. Bader's charges are from VASP's smooth valence density, in basins that critic2 found, and in tests lay up to 0.23 e from those of our DFT code (about 6% of Si's, and 10% of H's). ", "in_order": [{"state": "the surface before the step", "is": "a minimum", "lengths_Å": {"Sb55–Ga40": 2.66, "Sb55–Ga49": 2.73}, "stiff_vibrations_per_cm": [1736, 1963], "bonded_neighbours_Å": {"Ga40": "Sb46 2.63, Sb44 2.63, Sb34 2.65, Sb55 2.66", "Ga49": "Cl61 2.19, Sb59 2.62, Sb43 2.63, Sb55 2.73", "Sb55": "H62 1.71, H64 1.75, Ga40 2.66, Ga49 2.73"}, "bader_charges_e": {"Ga40": 0.33, "Ga49": 0.68, "Sb55": 0.44}, "gap_eV": {"r²SCAN+rVV10": 1.32, "HSE06-D3(BJ)": 1.66}, "band_edges_from_the_vacuum_eV": {"r²SCAN+rVV10": {"highest_filled": -5.49, "lowest_empty": -4.17}, "HSE06-D3(BJ)": {"highest_filled": -5.64, "lowest_empty": -3.98}}, "dipole_e_Å": -0.34}, {"state": "the arriving gas", "is": "a molecule of HCl", "lengths_Å": {"Cl65–H66": 1.28}, "stiff_vibrations_per_cm": [2979], "bonded_neighbours_Å": {"Cl65": "H66 1.28", "H66": "Cl65 1.28"}, "bader_charges_e": {"Cl65": -0.3, "H66": 0.3}, "homo_lumo_gap_eV": {"r²SCAN+rVV10": 7.79, "HSE06-D3(BJ)": 8.3}}, {"state": "the adsorbed complex", "is": "a minimum off the path, the lowest that was found with the gas whole, which may lie at another site", "energy_eV": -0.43, "lengths_Å": {"Cl65–H66": 1.33, "Cl65–Ga52": 2.81, "H66–Sb57": 2.53}, "stiff_vibrations_per_cm": [1747, 1972, 2248], "bonded_neighbours_Å": {"Ga52": "Sb46 2.63, Sb58 2.65, Sb56 2.65, Cl65 2.81", "Sb57": "Ga51 2.60, Ga53 2.63, Ga42 2.67", "Cl65": "H66 1.33, Ga52 2.81", "H66": "Cl65 1.33"}, "bader_charges_e": {"Ga52": 0.39, "Sb57": -0.3, "Cl65": -0.38, "H66": 0.31, "sum over the atoms from the gas": -0.07}, "gap_eV": {"r²SCAN+rVV10": 1.32, "HSE06-D3(BJ)": 1.66}, "dipole_e_Å": -0.33, "other_bonds_since_the_reactants": "Ga52–Cl65 formed"}, {"state": "the path's start", "is": "a minimum", "energy_eV": 0.23, "lengths_Å": {"Ga49–Cl65": 2.55, "Sb55–H66": 2.41, "Cl65–H66": 1.35, "Sb55–Ga40": 2.67, "Sb55–Ga49": 3.55}, "other_bonds_since_the_reactants": "Ga53–Cl61 formed"}, {"state": "the saddle", "is": "a saddle", "energy_eV": 0.24, "lengths_Å": {"Ga49–Cl65": 2.39, "Sb55–H66": 2.02, "Cl65–H66": 1.53, "Sb55–Ga40": 2.69, "Sb55–Ga49": 3.65}, "angles_deg": {"H66–Cl65–Ga49": 80, "Sb55–Ga49–Cl65": 68, "Cl65–H66–Sb55": 168, "Ga40–Sb55–H66": 154, "Ga49–Sb55–H66": 44}, "stiff_vibrations_per_cm": [1669, 1956], "bonded_neighbours_Å": {"Ga40": "Sb44 2.61, Sb34 2.63, Sb46 2.64, Sb55 2.69", "Ga49": "Cl65 2.39, Cl61 2.41, Sb59 2.59, Sb43 2.68", "Sb55": "H62 1.71, H64 1.76, H66 2.02, Ga40 2.69", "Cl65": "H66 1.53, Ga49 2.39", "H66": "Cl65 1.53, Sb55 2.02"}, "bader_charges_e": {"Ga40": 0.34, "Ga49": 0.75, "Sb55": 0.5, "Cl65": -0.44, "H66": 0.19}, "gap_eV": {"r²SCAN+rVV10": 1.25, "HSE06-D3(BJ)": 1.59}, "dipole_e_Å": -0.24, "other_bonds_since_the_reactants": "Ga53–Cl61 formed"}, {"state": "the path's end", "is": "a minimum", "energy_eV": 0.08, "lengths_Å": {"Ga49–Cl65": 2.2, "Sb55–H66": 1.71, "Cl65–H66": 2.41, "Sb55–Ga40": 2.77, "Sb55–Ga49": 3.83}, "stiff_vibrations_per_cm": [1713, 1912, 1995], "bonded_neighbours_Å": {"Ga40": "Sb44 2.60, Sb34 2.62, Sb46 2.63, Sb55 2.77", "Ga49": "Cl65 2.20, Cl61 2.50, Sb59 2.62, Sb43 2.72", "Sb55": "H62 1.70, H66 1.71, H64 1.74, Ga40 2.77", "Cl65": "Ga49 2.20", "H66": "Sb55 1.71"}, "bader_charges_e": {"Ga40": 0.34, "Ga49": 0.84, "Sb55": 0.82, "Cl65": -0.58, "H66": -0.17}, "gap_eV": {"r²SCAN+rVV10": 1.29, "HSE06-D3(BJ)": 1.62}, "dipole_e_Å": -0.39, "other_bonds_since_the_reactants": "Ga53–Cl61 formed"}, {"state": "the surface after the step", "is": "a minimum", "lengths_Å": {"Ga49–Cl65": 2.17}, "bonded_neighbours_Å": {"Ga40": "Sb44 2.58, Sb46 2.59, Sb34 2.60", "Ga49": "Cl65 2.17, Cl61 2.57, Sb59 2.60, Sb43 2.72", "Cl65": "Ga49 2.17"}, "bader_charges_e": {"Ga40": 0.34, "Ga49": 0.85, "Cl65": -0.59}, "gap_eV": {"r²SCAN+rVV10": 1.27, "HSE06-D3(BJ)": 1.63}, "band_edges_from_the_vacuum_eV": {"r²SCAN+rVV10": {"highest_filled": -5.71, "lowest_empty": -4.43}, "HSE06-D3(BJ)": {"highest_filled": -5.86, "lowest_empty": -4.23}}, "dipole_e_Å": -0.55, "other_bonds_since_the_reactants": "Ga53–Cl61 formed"}, {"state": "the leaving gas", "is": "a molecule of SbH₃", "lengths_Å": {"Sb55–H66": 1.72}, "stiff_vibrations_per_cm": [1964, 1964, 1965], "bonded_neighbours_Å": {"Sb55": "H64 1.72, H66 1.72, H62 1.72", "H66": "Sb55 1.72"}, "bader_charges_e": {"Sb55": 0.87, "H66": -0.29}, "homo_lumo_gap_eV": {"r²SCAN+rVV10": 6.02, "HSE06-D3(BJ)": 6.42}}]}, "structures": {"about": "Positions in Å of the reacting groups and the atoms that hold them, with the vacuum along +z. The minima and saddles are r²SCAN+rVV10's. The slab is periodic in its plane, so two bonded atoms may be printed a cell apart.", "the path's start": "Sb34 6.47 4.53 10.55; Ga40 6.48 6.15 12.63; Sb43 4.22 1.43 12.83; Sb44 4.33 7.63 12.60; Sb46 8.71 7.55 12.77; Ga49 3.21 2.75 14.91; Ga51 9.18 2.93 14.89; Sb55 6.21 4.64 14.82; Sb59 2.18 5.12 15.14; Cl61 1.34 1.84 16.17; H62 6.45 5.92 15.94; H64 7.96 4.37 14.81; Cl65 4.68 2.00 16.85; H66 5.57 2.83 16.26", "the saddle": "Sb34 6.47 4.51 10.55; Ga40 6.48 6.18 12.58; Sb43 4.22 1.44 12.84; Sb44 4.32 7.64 12.60; Sb46 8.72 7.55 12.77; Ga49 3.23 2.73 14.98; Ga51 9.24 2.89 14.90; Sb55 6.27 4.75 14.85; Sb59 2.21 5.11 15.12; Cl61 1.34 1.84 16.18; H62 6.51 6.00 16.00; H64 7.99 4.36 14.88; Cl65 4.76 2.17 16.73; H66 5.56 3.24 15.99", "the path's end": "Sb34 6.46 4.48 10.53; Ga40 6.48 6.29 12.43; Sb43 4.20 1.47 12.88; Sb44 4.28 7.67 12.62; Sb46 8.75 7.57 12.77; Ga49 3.31 2.63 15.17; Ga51 9.35 2.83 14.90; Sb55 6.40 4.86 14.79; Sb59 2.27 5.04 15.16; Cl61 1.18 1.83 16.21; H62 6.25 5.78 16.22; H64 8.09 4.52 15.01; Cl65 4.59 1.82 16.76; H66 5.87 3.36 15.42"}, "notes_on_the_results": {"doubts": ["The path's start lies 0.66 eV above the adsorbed complex. No path up to it was converged, so a higher saddle may lie there.", "By the path's start Cl61 has already moved by over 1 Å, with Ga53–Cl61 formed, and Ga49–Sb55 parted. No saddle was located for that, and one may lie higher."]}, "run_times": ["search for the lowest product with the learned potential PET-MAD and D3(BJ), 3 runs (62 to 66 atoms): 119 to 188 s each on 16 vCPUs (AMD EPYC, Intel Xeon).", "r²SCAN+rVV10 relaxation in VASP, with the learned potential PET-MAD choosing the steps, 13 runs (60 to 66 atoms): 645 to 2,159 s each on 32 vCPUs (AMD EPYC, Intel Xeon).", "r²SCAN+rVV10 single point in VASP, after a rough start in RPBE, 16 runs (60 to 66 atoms): 1,261 to 2,129 s each on 32 vCPUs (AMD EPYC, Intel Xeon).", "r²SCAN+rVV10 relaxation of a molecule in VASP, with the learned potential PET-MAD choosing the steps, 3 runs (2 to 4 atoms): 57 to 347 s each on 8 vCPUs (AMD EPYC, Intel Xeon).", "r²SCAN+rVV10 single point of a molecule in VASP, after a rough start in RPBE, 3 runs (2 to 4 atoms): 91 to 107 s each on 8 vCPUs (AMD EPYC, Intel Xeon).", "relaxations with the learned potential PET-MAD and D3(BJ), 2 runs (62 to 64 atoms): 76 to 84 s each on 8 vCPUs (AMD EPYC, Intel Xeon).", "search for the step's paths with the learned potential PET-MAD and D3(BJ) (66 atoms): 2,014 s on 16 vCPUs (AMD EPYC).", "starts for a second search with the learned potential PET-MAD and D3(BJ) (66 atoms): 199 s on 8 vCPUs (AMD EPYC).", "searches for saddles and their ends with a learned potential, and not DFT (66 atoms): 88 s on one shared H100.", "single points on a second search's paths with the learned potential PET-MAD and D3(BJ) (66 atoms): 43 s on 4 vCPUs (AMD EPYC).", "r²SCAN+rVV10 search for saddles and their ends in VASP, with the learned potential PET-MAD choosing the steps (66 atoms): 14,186 s on 32 vCPUs (AMD EPYC).", "first guesses at the step's saddles with the learned potential PET-MAD and D3(BJ) (66 atoms): 314 s on 16 vCPUs (AMD EPYC).", "relaxations with a learned potential, and not DFT (62 atoms): 14 s on one shared H100.", "checks of the proposed structures with the learned potential PET-MAD and D3(BJ) (66 atoms): 24 s on 8 vCPUs (Intel Xeon).", "rev-vdW-DF2 single point in VASP, after a rough start in RPBE, 6 runs (62 to 66 atoms): 948 to 1,431 s each on 32 vCPUs (AMD EPYC, Intel Xeon).", "RPBE single point in VASP, after a rough start in RPBE, 6 runs (62 to 66 atoms): 659 to 973 s each on 32 vCPUs (AMD EPYC, Intel Xeon).", "HSE06-D3(BJ) single point in VASP, after a rough start in RPBE, 6 runs (62 to 66 atoms): 7,557 to 11,665 s each on 32 vCPUs (AMD EPYC).", "rev-vdW-DF2 single point of a molecule in VASP, after a rough start in RPBE, 2 runs (2 to 4 atoms): 36 to 48 s each on 8 vCPUs (AMD EPYC, Intel Xeon).", "RPBE single point of a molecule in VASP, after a rough start in RPBE, 2 runs (2 to 4 atoms): 18 to 26 s each on 8 vCPUs (AMD EPYC, Intel Xeon).", "HSE06-D3(BJ) single point of a molecule in VASP, after a rough start in RPBE, 2 runs (2 to 4 atoms): 25 to 37 s each on 8 vCPUs (AMD EPYC, Intel Xeon).", "r²SCAN+rVV10 force constants by finite differences in VASP, 5 runs (62 to 66 atoms): 12,363 to 19,832 s each on 32 vCPUs (AMD EPYC, Intel Xeon).", "r²SCAN+rVV10 force constants by finite differences in VASP, 2 runs (2 to 4 atoms): 359 to 513 s each on 8 vCPUs (AMD EPYC, Intel Xeon)."]}